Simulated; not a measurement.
{"formula": "Rb2NaInO3", "space_group": "Cmme", "property": "refractive index and optical absorption", "method": {"name": "r²SCAN by independent particles, moved to HSE06's gap, without excitons, local fields, phonons or spin–orbit coupling", "program": "dft", "known_error": "In our tests on 54 crystals with direct gaps over 1.2 eV, it missed the refractive index measured below the gap by 3% on average, while Abbe numbers were about a quarter too high, and absorption near the edge was often only half the measured."}, "notes": ["The onsets share the error of HSE06's gap. In our tests on 31 oxides and halides of Zn, Cd, Ga, In, Ge, Sn or Sb, HSE06's gap was nearly always narrower than the measured one, by 0.55 eV on average.", "The remaining notes are on the crystal's structure and ground state.", "The gap of an oxide of Zn, Cd, In or tetravalent Sn in r²SCAN is often half the real one."], "values": {"refractive_index_at_long_wavelengths": 1.75, "electronic_permittivity": 3.06, "refractive_index_at_589_nm": 1.8, "refractive_index_at_589_nm_by_polarisation": {"along a": 1.79, "along b": 1.82, "along c": 1.8}, "birefringence_at_long_wavelengths": 0.026, "birefringence_at_589_nm": 0.03, "abbe_number": 17, "onset_of_direct_absorption_at_1_per_μm_eV": 3.29, "onset_above_band_gap_eV": 0.05, "onset_of_direct_absorption_at_10_per_μm_eV": 3.99, "direct_absorption_at_589_nm_per_μm": 0, "efficiency_of_an_ideal_solar_cell_0.5_μm_thick_by_direct_absorption_percent": 2.3}, "structure": {"cell": {"a": 6.645, "b": 11.575, "c": 7.056}, "sites": [["Rb", "4a", 0.25, 0, 0], ["Rb", "4g", 0, 0.25, 0.3381], ["Na", "4b", 0.25, 0, 0.5], ["In", "4g", 0, 0.25, 0.8213], ["O", "4e", 0.25, 0.25, 0], ["O", "8m", 0, 0.098, 0.6756]], "relaxed_in": "r²SCAN", "starting_structure": "a calculated one, made by putting other elements into a structure from the Materials Project or the Crystallography Open Database and relaxing it with the learned potential PET-OMat"}, "ground_state": {"method": "r²SCAN", "program": "dft", "energy_above_hull_meV_per_atom": 26, "magnetic_order": "none"}, "notes_on_the_results": {"notes": ["Every transition is moved up by 0.89 eV, which makes the least direct gap 3.25 eV, as in HSE06. That is also its band gap.", "The transition across r²SCAN's least direct gap, at Γ, is allowed: its Kane energy 2|p|²/m is 1.44 eV, as a mean over polarisations (0.00 along a, 0.00 along b and 4.3 along c).", "Some polarisation reaches 1 per μm at 3.25 eV, and at 3.43 eV all of them do, a spread of 0.18 eV. By axis, it is first reached at 3.39 eV along a, 3.43 eV along b and 3.25 eV along c.", "Up to 10 eV, the mean ε₂, smoothed by 0.1 eV, has peaks of 1.7 at 5.2 eV, 2.8 at 7.6 eV and 2.5 at 8.4 eV."]}, "run_times": {"this_property": ["HSE06 single point with band energies (14 atoms, 36 k-points, bands at 4 k-points): 16 s on 16 vCPUs (Intel Xeon).", "r²SCAN single point with independent-particle optics (14 atoms, 72 k-points, 36-point k-mesh for the optics, 111 bands, k·p interpolation between the k-points): 45 s on 4 vCPUs (Intel Xeon).", "r²SCAN single point with independent-particle optics (14 atoms, 72 k-points, 1 k-point for the optics, 23 empty bands): 22 s on 4 vCPUs (Intel Xeon).", "Together these used 8.7 vCPU-minutes."]}}